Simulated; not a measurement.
{"material": "amorphous Si₀.₇Al₀.₃O₁.₈₅ on GaAs", "family": "amorphous insulators on silicon, germanium and other cubic channels", "design": {"channel": "GaAs", "host": "Si", "guest": "Al", "share": 0.3, "nitrogen": 0}, "what": "one cell of amorphous Si₀.₇Al₀.₃O₁.₈₅", "formula": "Al12O74Si28", "method": "Quenched from the melt with the learned potential PET-MAD, which also gave the vibrations, and relaxed with its cell in r²SCAN (our DFT code). The gap with vibrations is from one snapshot, so its difference from the gap at rest is noisy. A gap is at Γ. It passes over one filled level for every 20 anions, and up to as many empty ones that are spread over fewer than ten atoms. The optical permittivity is from r²SCAN in VASP.", "check_against_measurements": {"summary": "This method failed its check, against internal photoemission from one group on 12 channels and photoemission from seven groups on silicon. Between channels, a change in the insulator's conduction edge over the channel's valence edge was 0.68 eV off (root mean square), where 0.5 was allowed and predicting no change gives 0.70. A change of insulator was 0.69 eV off for electrons, against 0.64, and 0.87 for holes, against 0.92. Without silica, both were about twice as far off as predicting no change. Against internal photoemission, the conduction edges of insulators other than silica lay 0.5 eV too low on silicon, on average, and 0.5 eV too high on germanium. Barriers for holes were 0.7 eV too high on average, and Al₂O₃'s and HfO₂'s on silicon 0.9 to 2.3 eV too high. Nine of the alloy channels weren't compared, SiGe among them. The channel's gap, which the barrier for electrons subtracts, is unchecked, as are the density, the permittivity and the bonds.", "properties": {}}, "caveats": ["By our own rule, a cell is partly crystallised if its cations' strongest Bragg peak is over half a perfect crystal's. Glassy ones have 0.15 to 0.4 of it, and some lie between.", "The hybrid's gaps of these glasses can miss those of real films by about 2 eV either way. Silica's is 9.9 eV against a measured 8.9 (Afanas'ev and Stesmans, 2000)."], "quench_ps": 13.8, "partly_crystallised": false, "density_g_cm3": 2.301, "optical_permittivity_zz": 2.225, "gap_ev": {"r2scan": 5.11, "hse06": 6.203, "dielectric_dependent_pbe0": 9.011, "dielectric_dependent_pbe0_with_vibrations": 8.686}, "cations": {"Al": {"anions_around": 4.0, "median_bond_angstrom": 1.743}, "Si": {"anions_around": 4.0, "median_bond_angstrom": 1.614}}, "largest_force_left_ev_angstrom": 0.025, "structure_from_learned_potential": {"lattice_angstrom": [[11.864, 0.0, 0.0], [0.0, 11.864, 0.0], [0.0, 0.0, 11.864]], "sites_fractional": [["O", 0.2311, 0.1163, 0.4699], ["O", 0.0194, 0.174, 0.4753], ["O", 0.7531, 0.4648, 0.4441], ["O", 0.799, 0.1317, 0.4854], ["Si", 0.0159, 0.0535, 0.0159], ["Si", 0.9714, 0.8398, 0.4613], ["Al", 0.1264, 0.7504, 0.6606], ["Si", 0.6704, 0.2507, 0.1545], ["O", 0.368, 0.8569, 0.1869], ["O", 0.951, 0.1437, 0.943], ["O", 0.6736, 0.9232, 0.7815], ["Si", 0.6427, 0.6243, 0.9486], ["O", 0.4006, 0.5105, 0.5171], ["O", 0.0279, 0.4358, 0.2454], ["O", 0.8174, 0.1264, 0.7309], ["Si", 0.8447, 0.8656, 0.0567], ["Al", 0.3079, 0.5617, 0.6157], ["O", 0.2833, 0.6632, 0.1383], ["O", 0.3735, 0.0385, 0.3208], ["Al", 0.5866, 0.6322, 0.2147], ["O", 0.1116, 0.1037, 0.1001], ["Si", 0.1723, 0.2156, 0.1561], ["O", 0.4087, 0.1728, 0.7388], ["Si", 0.8306, 0.0491, 0.2182], ["O", 0.5511, 0.6327, 0.0633], ["O", 0.2233, 0.5248, 0.3068], ["Si", 0.3067, 0.6251, 0.2726], ["O", 0.965, 0.5237, 0.8527], ["O", 0.5203, 0.3497, 0.8015], ["O", 0.9227, 0.0958, 0.3036], ["O", 0.5341, 0.2261, 0.1588], ["O", 0.125, 0.8311, 0.1718], ["O", 0.7537, 0.3279, 0.6215], ["Si", 0.094, 0.4261, 0.5569], ["O", 0.1879, 0.4895, 0.6284], ["O", 0.7019, 0.1363, 0.9087], ["O", 0.9068, 0.9917, 0.1046], ["O", 0.6699, 0.7533, 0.9235], ["O", 0.4323, 0.2127, 0.9566], ["Si", 0.4164, 0.2704, 0.8363], ["Si", 0.6661, 0.8788, 0.2283], ["Si", 0.7469, 0.8236, 0.8349], ["O", 0.5596, 0.9598, 0.2421], ["Si", 0.4258, 0.1826, 0.0881], ["O", 0.2882, 0.7219, 0.3676], ["O", 0.8186, 0.532, 0.6542], ["O", 0.7456, 0.5474, 0.9833], ["O", 0.2651, 0.708, 0.5922], ["Si", 0.1323, 0.8361, 0.8989], ["O", 0.9507, 0.9685, 0.4972], ["Si", 0.303, 0.4833, 0.8579], ["Si", 0.0664, 0.5834, 0.9168], ["Si", 0.4285, 0.9737, 0.2127], ["O", 0.1097, 0.8082, 0.5071], ["O", 0.0744, 0.5345, 0.0455], ["O", 0.7162, 0.8735, 0.1002], ["O", 0.8362, 0.3445, 0.8487], ["Si", 0.2476, 0.789, 0.4782], ["Al", 0.6837, 0.0657, 0.7852], ["O", 0.1519, 0.8461, 0.7647], ["Si", 0.4832, 0.1707, 0.6243], ["Si", 0.0838, 0.5289, 0.3238], ["O", 0.9955, 0.3849, 0.64], ["Al", 0.7559, 0.1843, 0.6114], ["O", 0.3799, 0.5333, 0.7462], ["O", 0.0509, 0.5116, 0.4542], ["O", 0.3099, 0.9069, 0.4869], ["Si", 0.4978, 0.419, 0.5149], ["O", 0.163, 0.3286, 0.4866], ["O", 0.974, 0.8423, 0.327], ["O", 0.4751, 0.2953, 0.5654], ["Si", 0.7371, 0.4517, 0.5781], ["Al", 0.7956, 0.4101, 0.9852], ["O", 0.5804, 0.581, 0.8389], ["O", 0.4186, 0.0474, 0.0993], ["Al", 0.9119, 0.4346, 0.7504], ["O", 0.9096, 0.385, 0.0693], ["O", 0.6938, 0.3265, 0.0479], ["O", 0.707, 0.3091, 0.2753], ["O", 0.5954, 0.4783, 0.6083], ["Si", 0.1406, 0.2094, 0.4266], ["Al", 0.8322, 0.1927, 0.869], ["Si", 0.3389, 0.0374, 0.4516], ["Al", 0.2533, 0.8125, 0.1095], ["Al", 0.4063, 0.5953, 0.0786], ["Si", 0.9187, 0.0903, 0.442], ["O", 0.6139, 0.1359, 0.6585], ["O", 0.2505, 0.8281, 0.9661], ["O", 0.8471, 0.8704, 0.9226], ["O", 0.5515, 0.4092, 0.3931], ["Al", 0.8825, 0.6773, 0.6456], ["O", 0.1471, 0.2157, 0.2905], ["O", 0.7697, 0.9474, 0.2873], ["Si", 0.0301, 0.4203, 0.1086], ["O", 0.1869, 0.5507, 0.8555], ["O", 0.4384, 0.0787, 0.535], ["O", 0.8898, 0.7509, 0.517], ["O", 0.6727, 0.5241, 0.2458], ["O", 0.0634, 0.9455, 0.9497], ["Al", 0.5275, 0.4843, 0.7526], ["O", 0.3075, 0.2264, 0.1407], ["O", 0.8015, 0.7467, 0.7412], ["O", 0.0436, 0.6491, 0.2746], ["O", 0.9152, 0.7711, 0.125], ["Si", 0.6759, 0.4257, 0.3355], ["O", 0.0609, 0.7199, 0.9237], ["O", 0.4375, 0.5874, 0.2387], ["Si", 0.0161, 0.7705, 0.2197], ["O", 0.1232, 0.3223, 0.0891], ["O", 0.7444, 0.1338, 0.1605], ["O", 0.3013, 0.3481, 0.8385], ["O", 0.0223, 0.6576, 0.6758], ["O", 0.3717, 0.5093, 0.9715], ["O", 0.6324, 0.756, 0.2703]]}, "structure_after_r2scan": {"lattice_angstrom": [[11.803, 0.116, 0.12], [0.116, 12.051, 0.14], [0.12, 0.14, 11.645]], "sites_fractional": [["O", 0.2239, 0.1127, 0.4765], ["O", 0.0104, 0.1725, 0.4772], ["O", 0.7613, 0.4637, 0.4386], ["O", 0.7914, 0.1288, 0.4843], ["Si", 0.0134, 0.0519, 0.0145], ["Si", 0.9706, 0.8419, 0.46], ["Al", 0.121, 0.746, 0.66], ["Si", 0.6698, 0.2503, 0.1571], ["O", 0.3612, 0.866, 0.1805], ["O", 0.9467, 0.1436, 0.9433], ["O", 0.6739, 0.9285, 0.7803], ["Si", 0.6464, 0.6246, 0.944], ["O", 0.4037, 0.5135, 0.5123], ["O", 0.042, 0.4346, 0.2507], ["O", 0.8149, 0.1303, 0.7326], ["Si", 0.841, 0.8674, 0.055], ["Al", 0.3084, 0.5608, 0.6138], ["O", 0.2905, 0.668, 0.1388], ["O", 0.3677, 0.0381, 0.3218], ["Al", 0.5938, 0.6285, 0.2124], ["O", 0.1091, 0.0993, 0.0978], ["Si", 0.1689, 0.2079, 0.1543], ["O", 0.4023, 0.1824, 0.738], ["Si", 0.8252, 0.0443, 0.2197], ["O", 0.554, 0.6306, 0.0605], ["O", 0.2265, 0.5358, 0.3137], ["Si", 0.3124, 0.6315, 0.2766], ["O", 0.9668, 0.5231, 0.858], ["O", 0.5193, 0.3527, 0.7976], ["O", 0.9188, 0.0907, 0.3013], ["O", 0.5319, 0.2341, 0.1632], ["O", 0.1225, 0.8242, 0.1633], ["O", 0.7555, 0.3277, 0.6191], ["Si", 0.0971, 0.4231, 0.5583], ["O", 0.1951, 0.4806, 0.6257], ["O", 0.6975, 0.1373, 0.9136], ["O", 0.902, 0.9894, 0.1029], ["O", 0.6665, 0.7537, 0.921], ["O", 0.4357, 0.2162, 0.9571], ["Si", 0.4147, 0.2762, 0.8362], ["Si", 0.6653, 0.8724, 0.2328], ["Si", 0.7451, 0.8256, 0.8318], ["O", 0.5529, 0.9431, 0.2596], ["Si", 0.4302, 0.1823, 0.0905], ["O", 0.2944, 0.7302, 0.3677], ["O", 0.819, 0.5302, 0.6531], ["O", 0.7509, 0.5495, 0.9809], ["O", 0.2626, 0.7051, 0.5933], ["Si", 0.127, 0.8344, 0.8964], ["O", 0.9469, 0.9672, 0.4984], ["Si", 0.3042, 0.4881, 0.8595], ["Si", 0.0671, 0.585, 0.9181], ["Si", 0.428, 0.9725, 0.2152], ["O", 0.1091, 0.8097, 0.506], ["O", 0.0821, 0.5312, 0.0472], ["O", 0.711, 0.8782, 0.0992], ["O", 0.8379, 0.3462, 0.853], ["Si", 0.2493, 0.7927, 0.4808], ["Al", 0.6824, 0.0685, 0.7891], ["O", 0.1404, 0.8447, 0.7588], ["Si", 0.4802, 0.1748, 0.6224], ["Si", 0.086, 0.5324, 0.3263], ["O", 0.9995, 0.3835, 0.6467], ["Al", 0.7525, 0.1869, 0.6109], ["O", 0.3829, 0.5361, 0.7453], ["O", 0.0504, 0.5126, 0.459], ["O", 0.3105, 0.9076, 0.4953], ["Si", 0.5014, 0.4213, 0.5107], ["O", 0.1578, 0.3237, 0.4839], ["O", 0.9768, 0.8466, 0.3235], ["O", 0.478, 0.2972, 0.5581], ["Si", 0.7413, 0.451, 0.5753], ["Al", 0.8001, 0.4131, 0.9904], ["O", 0.5875, 0.5796, 0.8337], ["O", 0.4402, 0.0493, 0.1012], ["Al", 0.9149, 0.4371, 0.7554], ["O", 0.9108, 0.3924, 0.0807], ["O", 0.6984, 0.3256, 0.0481], ["O", 0.7124, 0.3061, 0.2765], ["O", 0.5981, 0.4781, 0.6038], ["Si", 0.134, 0.2057, 0.429], ["Al", 0.8267, 0.196, 0.8714], ["Si", 0.3354, 0.0375, 0.4566], ["Al", 0.2543, 0.8129, 0.103], ["Al", 0.4109, 0.5938, 0.08], ["Si", 0.9139, 0.0884, 0.4422], ["O", 0.6104, 0.1393, 0.6602], ["O", 0.2487, 0.826, 0.9568], ["O", 0.8451, 0.8693, 0.9184], ["O", 0.5582, 0.4155, 0.387], ["Al", 0.8806, 0.6741, 0.6432], ["O", 0.1403, 0.2074, 0.2904], ["O", 0.7668, 0.9417, 0.2902], ["Si", 0.0353, 0.4192, 0.1126], ["O", 0.1892, 0.5594, 0.8511], ["O", 0.4346, 0.0831, 0.5363], ["O", 0.8899, 0.751, 0.5138], ["O", 0.6838, 0.5202, 0.2344], ["O", 0.0595, 0.9443, 0.948], ["Al", 0.5303, 0.4864, 0.7509], ["O", 0.3051, 0.2134, 0.141], ["O", 0.7985, 0.7472, 0.7375], ["O", 0.0359, 0.6481, 0.2752], ["O", 0.9094, 0.7719, 0.1258], ["Si", 0.6852, 0.425, 0.33], ["O", 0.0571, 0.7195, 0.9266], ["O", 0.4434, 0.5894, 0.2423], ["Si", 0.013, 0.7692, 0.2175], ["O", 0.1217, 0.3162, 0.0862], ["O", 0.7369, 0.1299, 0.1643], ["O", 0.2997, 0.3552, 0.8435], ["O", 0.0201, 0.6523, 0.6754], ["O", 0.3723, 0.5114, 0.9741], ["O", 0.6424, 0.7466, 0.2698]]}, "run_times": ["r²SCAN and HSE06 on the channel's crystal in our DFT code (8 atoms): 46 s on 16 vCPUs (Intel Xeon).", "melt, quench and vibrations of the glass with PET-MAD, 6 runs (114 atoms): 998 to 3,211 s each on 4 vCPUs (AMD EPYC, Intel Xeon).", "r²SCAN relaxation of the glass in our DFT code, 6 runs (114 atoms): 89 to 119 s each on 16 vCPUs (AMD EPYC).", "levels of the glass in our DFT code, once with HSE06 and twice with dielectric-dependent PBE0, 6 runs (114 atoms): 182 to 553 s each on 16 vCPUs (AMD EPYC).", "melt and quench of the insulator on the channel with PET-MAD, 10 runs (251 atoms): 594 to 1,567 s each on 16 vCPUs (AMD EPYC, Intel Xeon).", "r²SCAN relaxation of the stack in our DFT code, 10 runs (251 atoms): 137 to 491 s each on 16 vCPUs (AMD EPYC, Intel Xeon)."]}